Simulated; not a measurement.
{"formula": "KLi3PbO4", "space_group": "P-1", "property": "surface energy and band edges", "of": {"face": "(1 2 0)", "termination": "Li, with Li at 0.16 Å, Li at 0.30 Å and 3 O at 0.51 Å beneath it as cut"}, "method": {"name": "r²SCAN on a slab, with HSE06 for the band edges that are marked so", "program": "dft", "known_error": "In our tests on ten faces, ionisation energies were on average 0.4 eV off in HSE06 and 0.8 in r²SCAN, and up to 1.1 and 1.7 too low (MgO), and seven faces' affinities 0.3 and 0.4 eV off on average, and up to 0.9 and 1.2; the surface energy is untested."}, "notes": ["The band edges are the crystal's own, and leave out the face's states in the gap.", "The slab is bare and stoichiometric. A learned potential (PET-OMat) chose its cut and starting positions, from which r²SCAN relaxed it, with its middle held. A reconstruction may have been missed.", "The remaining notes are on the crystal's structure and ground state.", "The gap in r²SCAN is typically 20 to 30% too narrow, by our tests."], "values": {"surface_energy_J_per_m2": 0.63, "ionisation_energy_eV": 5.29, "electron_affinity_eV": 3.2, "ionisation_energy_hse06_eV": 5.88, "electron_affinity_hse06_eV": 2.88, "gap_at_face_eV": 1.06, "filled_surface_states_above_valence_top_eV": 0.9, "empty_surface_states_below_conduction_bottom_eV": 0.14, "tensile_surface_stress_averaged_over_directions_N_per_m": 0.8, "outer_atoms_move_out_from_slab_middle_A": {"Li": -0.07}}, "structure": {"cell": {"a": 5.934, "b": 5.919, "c": 6.942, "alpha": 71.9, "beta": 73.08, "gamma": 88.25}, "sites": [["K", "2i", 0.011, 0.4888, 0.25], ["Li", "2i", 0.1279, 0.0514, 0.0927], ["Li", "2i", 0.1644, 0.0661, 0.5531], ["Li", "2i", 0.4607, 0.6834, 0.8452], ["Pb", "2i", 0.4936, 0.2435, 0.7037], ["O", "2i", 0.1719, 0.8807, 0.3657], ["O", "2i", 0.2328, 0.9397, 0.8327], ["O", "2i", 0.3281, 0.3446, 0.9702], ["O", "2i", 0.3615, 0.3622, 0.4353]], "relaxed_in": "r²SCAN", "starting_structure": "a measured one from the Crystallography Open Database", "slab": {"atoms": 144, "thickness_A": 19.6, "surface_cell": {"a": 6.94, "b": 13.1, "gamma": 82.9}}}, "ground_state": {"method": "r²SCAN", "program": "dft", "energy_above_hull_meV_per_atom": 0, "magnetic_order": "none"}, "notes_on_the_results": {"notes": ["The cut breaks 8.9 K–O (2.81 to 3.24 Å), 6.6 Li–O (1.94 to 2.00 Å) and 4.4 Pb–O (2.19 to 2.31 Å) bonds per nm², for the two new faces together.", "The values leave out spin–orbit coupling, which takes the crystal's gap from 2.09 to 2.11 eV, and can move both band edges."]}, "run_times": {"this_property": ["The learned potential PET-OMat, first guess at the structure, which DFT may not use (18 atoms): 8 s on 4 vCPUs (AMD EPYC).", "The learned potential PET-OMat, screening and relaxations of candidate slabs, 3 runs (at most 128 atoms): from 2.0 min (1 face) to 7.3 min (21 faces) on 16 vCPUs (Intel Xeon), summing to 12 min.", "r²SCAN relaxation in a fixed cell (36 atoms, 9 k-points, cell with vacuum, 5 steps): 42 s on 4 vCPUs (AMD EPYC).", "r²SCAN relaxation in a fixed cell, 5 runs (cell with vacuum): from 15 s (54 atoms, 9 k-points, 4 steps) to 87 s (162 atoms, 6 k-points, 6 steps) on 16 vCPUs, summing to 4.4 min.", "r²SCAN single point, 9 runs: from 5 s (18 atoms, 160 k-points) to 2.9 min (162 atoms, 8 k-points, cell with vacuum) on 16 vCPUs, summing to 6.9 min.", "r²SCAN single point, 3 runs: from 9 s (18 atoms, 60 k-points) to 32 s (36 atoms, 6 k-points, cell with vacuum) on 4 vCPUs, summing to 50 s.", "r²SCAN single point with band energies, 3 runs (cell with vacuum): from 30 s (54 atoms, 12 k-points, bands at 29 k-points) to 5.1 min (162 atoms, 8 k-points, bands at 17 k-points) on 16 vCPUs (Intel Xeon), summing to 8.4 min.", "r²SCAN single point with band energies, 2 runs (18 atoms, bands at 1 k-point): 12 s (36 k-points) and 14 s (48 k-points) on 4 vCPUs (Intel Xeon).", "HSE06 single point with band energies (18 atoms, 48 k-points, bands at 3 k-points): 25 s on 16 vCPUs (Intel Xeon).", "HSE06 single point, 3 runs (cell with vacuum): from 26 s (36 atoms, 6 k-points) to 6.2 min (108 atoms, 4 k-points) on 16 vCPUs, summing to 7.8 min.", "Together these used 11 vCPU-hours.", "These runs were for 3 cuts of its faces together."]}}